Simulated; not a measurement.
{"formula": "Ba2AgAu3", "space_group": "Fmmm", "property": "orbital make-up of the electronic states", "method": {"name": "r²SCAN, with Löwdin's projections of the states", "program": "our DFT code", "known_error": "In our tests on 61 crystals, our DFT code and VASP agreed within 0.05 eV on a centre and 1 point on a share nine times in ten, but another choice of orbitals often changes a share by 10 to 60% of itself, and typically moves a centre by 0.1 eV, or by 0.3 for an early metal's d and 0.7 for a metal's p."}, "notes": ["Our DFT code projects the states on free atoms' orbitals, made orthogonal by Löwdin's method, and our own script averages over energy, so counts and shares are approximate.", "A shell's centre is the mean energy of the middle 80% of its filled states, over all its element's atoms, and its marks are the means around their 10% and 90% points. Its count includes its share of the bonds, so a formally empty shell has one too.", "Energies are from the Fermi level, and states are counted down to −12 eV, or −17 for Ba 5p. A shell may have gaps between its marks, so its centre is a mean and needn't be a level. Weight in a distant band can pull a mark far out, and the centre too.", "Densities of states are of both spins, and are converged to about 5%, except beside narrow peaks and in dips. Those at the Fermi level are averaged over about 0.1 eV, so beside a steep edge they take in its tail.", "The empty d shell of Ba is projected on for the shares, and not for the counts.", "The d shell of Ba is wide enough to take in part of the neighbours' states, so its weight at the Fermi level can be too high.", "These states are calculated without spin–orbit coupling, which would split Au 5d and Ba 5p."], "caution": "Some of these results are doubtful; see the notes after them.", "values": {"filled_shells": {"Ba 5p": {"electrons_per_atom": 6.0, "centre_eV": -14.11, "lower_mark_eV": -14.3, "upper_mark_eV": -14.0}, "Ag 4d": {"electrons_per_atom": 9.9, "centre_eV": -4.99, "lower_mark_eV": -5.8, "upper_mark_eV": -3.7}, "Au 5d": {"electrons_per_atom": 9.8, "centre_eV": -4.47, "lower_mark_eV": -5.6, "upper_mark_eV": -3.4}}, "states_at_the_fermi_level_per_eV_per_atom": 0.31, "mean_states_per_eV_per_atom_in_ranges_from_the_fermi_level": {"−1.5 to 0 eV": 0.24, "−0.3 to 0 eV": 0.26, "0 to 0.3 eV": 0.46, "0 to 1.5 eV": 0.69}, "shares_at_the_fermi_level_percent": {"Ba 5d": 42, "Au 5d": 6, "Ag 4d": 1, "the rest": 51}, "states_at_the_fermi_level_per_eV_per_atom_of_its_element": {"Ba 5d": 0.39, "Ag 4d": 0.022, "Au 5d": 0.034}}, "structure": {"cell": {"a": 8.461, "b": 9.674, "c": 16.782}, "sites": [["Ba", "8f", 0.25, 0.25, 0.25], ["Ba", "8g", 0.2474, 0, 0], ["Ag", "8i", 0, 0, 0.3334], ["Au", "8i", 0, 0, 0.1683], ["Au", "16m", 0, 0.2473, 0.4162]], "relaxed_in": "r²SCAN", "starting_structure": "a calculated one from the Alexandria database"}, "ground_state": {"method": "r²SCAN", "program": "our DFT code", "energy_above_hull_meV_per_atom": 0, "magnetic_order": "none"}, "notes_on_the_results": {"notes": ["Within 1.5 eV of the Fermi level the density of states, per eV and atom and averaged over about 0.1 eV, is highest (0.98) at +1.25 eV. Within 1.5 eV of the Fermi level it is lowest (0.17) at −0.50 eV.", "The rest of the states lies in shells that aren't named, such as most elements' outer s, or in no orbital, as between the atoms. At the Fermi level it is so large that the named shells are a poor description. Most metals' empty p shells aren't projected on, so their neighbours' counts and shares take in part of that weight."]}, "run_times": {"this_property": ["Our DFT code, r²SCAN single point with density of states, 2 runs (12 atoms, 6×6×6 k-mesh, 11×11×11 k-mesh for the density of states): 58 to 60 s each on 16 vCPUs (AMD EPYC).", "Of these, the runs added for the analysis of the shells (methods run: r²SCAN) used 16 vCPU-minutes.", "Of these, the runs added for the analysis of the Fermi level (methods run: r²SCAN) used 15 vCPU-minutes.", "A calculation may also rest on runs that weren't added for it."]}}